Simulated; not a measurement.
{"formula": "BaSrNCl", "space_group": "R-3m", "property": "band gap", "method": {"name": "HSE06, without phonons or spin–orbit coupling, but for the values that name the coupling", "program": "dft", "known_error": "In our tests on 150 semiconductors to which it gave 1 to 4 eV, HSE06 missed the measured gap by 0.3 eV on average, and was up to about 1 eV too narrow in ionic ones."}, "notes": ["Coordinates of k are in the reciprocal axes of the conventional cell."], "values": {"band_gap_eV": 2.36, "gap_type": "direct", "valence_top_at": "zone-boundary point k = (0, 0.5, 1)", "conduction_bottom_at": "zone-boundary point k = (0, 0.5, 1)", "least_direct_gap_eV": 2.36, "band_gap_with_spin_orbit_eV": 2.34}, "structure": {"cell": {"a": 3.963, "c": 43.851}, "sites": [["Ba", "6c", 0, 0, 0.1126], ["Sr", "6c", 0, 0, 0.3817], ["N", "6c", 0, 0, 0.255], ["Cl", "3a", 0, 0, 0], ["Cl", "3b", 0, 0, 0.5]], "relaxed_in": "r²SCAN+rVV10", "starting_structure": "a calculated one, made by putting other elements into a structure from the Materials Project or the Crystallography Open Database and relaxing it with the learned potential PET-OMat"}, "ground_state": {"method": "r²SCAN+rVV10", "program": "dft", "energy_above_hull_meV_per_atom": 9, "band_gap_eV": 1.64, "magnetic_order": "none"}, "notes_on_the_results": {"notes": ["The gap with spin–orbit coupling is HSE06's, less the 0.02 eV that the coupling takes from the gap in r²SCAN on this structure."]}, "run_times": {"this_property": ["HSE06 single point with band energies (8 atoms, 64 k-points, bands at 2 k-points): 10 s on 16 vCPUs (Intel Xeon).", "r²SCAN single point, 2 runs (8 atoms): 6 s (200 k-points) and 7 s (64 k-points) on 4 vCPUs (Intel Xeon).", "r²SCAN single point with band energies, 3 runs (8 atoms, 64 k-points): from 10 s (bands at 37 k-points) to 12 s (bands at 19 k-points) on 4 vCPUs (Intel Xeon), summing to 33 s.", "r²SCAN+SOC single point with band energies (8 atoms, 64 k-points, with a search for the band edges over many further k-points): 10 s on 16 vCPUs (Intel Xeon).", "Together these used 8.4 vCPU-minutes.", "Of these, the runs added for a study of the band edges with spin–orbit coupling (methods run: r²SCAN, r²SCAN+SOC) used 5.7 vCPU-minutes.", "A calculation may also rest on runs that weren't added for it."]}}